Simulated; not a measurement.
{"title": "Diffusion of La through Mo₃Si, by Mo vacancies", "series": ["Guests in Mo₃Si, on the Mo site", "La in silicides, on a metal's site"], "method": "Plane-wave PAW DFT in our DFT code, in a neutral periodic cell of the ideal crystal, of fixed size, at 0 K, with no zero-point energy or spin–orbit coupling. The learned potential PET-MAD-S 1.6 proposed starting structures, and gives none of the values. r²SCAN relaxed them with quicker settings: a 2×2×2 k-mesh, a smearing of 0.2 eV, coarser grids, larger cores for a host's late metals, and plane waves that fade out around 390 eV. r²SCAN's energies are single points at those structures, on a 5×5×5 mesh (interpolated from a coarser one) with that cutoff at 450 eV and a search for lower electronic and magnetic states, and are extrapolated from a smearing of 0.1 eV to none. PBEsol, RPBE and optB86b-vdW gave single points on the coarse mesh, with spin only where r²SCAN has moments and with those structures stretched to each one's own lattice, and take r²SCAN's correction for the mesh.", "search": "The potential found 7 forms and tried 54 paths between them. r²SCAN then made 7 relaxations, screened the saddles that could matter by single points, and made 3 climbing-image elastic bands, from bent starts. No saddle's vibrations were calculated. The search allows one vacancy, within 4.6 Å of the guest, and at most one host atom on a wrong site, so it leaves out clusters of vacancies. This is diffusion through the perfect lattice, while in a real film grain boundaries are often much faster.", "definitions": "The migration barrier is the highest saddle of the lowest path found on which the guest can travel without end, over the defect's lowest form. The pair has to travel as a whole, so the vacancy must also get round the guest, or leave it and come back. A binding energy is positive where the two attract. The activation energies are the highest saddle over the lone guest on its site, with and without the cost of making the vacancy, and hold at low temperature while few guests are paired. But where a vacancy costs less than the binding energy, most guests on these sites are paired in equilibrium, so the one with equilibrium vacancies counts from the pair, and equals the migration barrier. Clusters aren't allowed for. A guest that prefers another sort of site has to pay that difference too. A removed host atom goes to a reservoir at either of two limits. Each is where the host meets that pure element (body-centred cubic Mo; diamond-cubic Si) or, if that comes first, where the other element's vacancies cost nothing. Each method has its own limits, which are named as in r²SCAN. These are outer bounds, which ignore antisites, the host's other compounds and any that the guest would form. A relaxation volume is by how much the defect would swell a free crystal, and directions are on the conventional cell's three axes.", "known_errors": "Against measurements, the main method's activation energies with equilibrium vacancies, taken at a pure element's chemical potential or midway between the two and not at these records' narrower limits, were 51% off on average (2.25 eV, and at worst 101% too high, for Mo in MoSi₂) for 10 cases in TiC, ZrC, NbC, NiAl, MoSi₂, TiSi₂, CoSi₂ and TiN, and 9 were too high. That misses our mark for the values. The other functionals erred alike. The cell's size and the search's limits explain a part. The rest, which wasn't tested, is probably that real samples are off stoichiometry, and diffuse by clusters of defects or along boundaries. So diffusion in a real film may be many decades faster. The barrier wasn't checked apart from the other terms. In tests, a final mesh 1.6 times as dense moved 9 barriers by 0.01 eV on average (0.4% of their size, and 0.03 eV at most), and 21 vacancies' formation energies by 0.03 eV on average (1.4% of their size, and 0.13 eV at most). Cells of twice the size moved 14 barriers by 0.09 eV on average (3.0% of their size, and 0.39 eV at most), and 12 vacancies' formation energies by 0.07 eV on average (2.3% of their size, and 0.29 eV at most). VASP in our DFT code's place moved 7 barriers by 0.01 eV on average (0.3% of their size, and 0.02 eV at most), and 4 vacancies' formation energies by 0.01 eV on average (0.3% of their size, and 0.02 eV at most). The search can miss a lower path or form. Of 53 routes that a test searched again, twice as hard and with other potentials, 4 ended with a saddle or a resting form over 0.1 eV lower, and 2 with one that much higher, by up to 23% of the barrier. Binding energies are less sure in proportion. The denser mesh moved 7 of them by 0.03 eV on average (9% of their size, and 0.06 eV at most), and the larger cells moved 10 by 0.04 eV (10%, and 0.14 eV at most).", "host": {"name": "Mo₃Si", "structure": "Cr₃Si type (A15)", "space_group": "Pm-3n (223)", "r²SCAN lattice constants, Å": [4.884, 4.884, 4.884], "r²SCAN bulk modulus, GPa": 264, "supercell": "128 sites, at least 13.81 Å from their images", "formation energy, eV per atom": {"r²SCAN": -0.33, "PBEsol": -0.37, "RPBE": -0.31, "optB86b-vdW": -0.31}, "r²SCAN mean Bader charges, e": {"Mo": 0.21, "Si": -0.62}, "r²SCAN chemical potentials, in eV from the pure elements'": {"Mo-rich": {"Mo": 0.0, "Si": -1.32}, "Si-rich": {"Mo": -0.44, "Si": 0.0}}}, "values": {"migration barrier, eV": {"r²SCAN": 4.98, "PBEsol": 4.85, "RPBE": 4.62, "optB86b-vdW": 4.71}, "vacancy's formation energy, eV": {"against pure Mo": {"r²SCAN": 2.22, "PBEsol": 2.33, "RPBE": 2.03, "optB86b-vdW": 2.16}, "Mo-rich": {"r²SCAN": 2.22, "PBEsol": 2.33, "RPBE": 2.03, "optB86b-vdW": 2.16}, "Si-rich": {"r²SCAN": 1.78, "PBEsol": 1.83, "RPBE": 1.62, "optB86b-vdW": 1.75}}, "activation energy with equilibrium vacancies, eV": {"Mo-rich": {"r²SCAN": 4.98, "PBEsol": 4.85, "RPBE": 4.62, "optB86b-vdW": 4.71}, "Si-rich": {"r²SCAN": 4.98, "PBEsol": 4.85, "RPBE": 4.62, "optB86b-vdW": 4.71}}, "binding energy of the lowest pair, eV": {"r²SCAN": 3.15, "PBEsol": 2.95, "RPBE": 2.95, "optB86b-vdW": 2.96}, "activation energy at a fixed concentration of vacancies, eV": {"r²SCAN": 1.83, "PBEsol": 1.9, "RPBE": 1.67, "optB86b-vdW": 1.75}, "r²SCAN binding energy of a pair 4.57 Å apart, partly with the quicker settings, eV": 0.09, "the path's highest hop that moves the guest": {"in which": "an atom of Mo moves 3.29 Å and the guest moves 1.15 Å", "its top over the lowest pair, eV": {"r²SCAN": 4.98, "PBEsol": 4.85, "RPBE": 4.62, "optB86b-vdW": 4.71}}, "directions": "That barrier is for travel along [0 1 0] or any equivalent. A vacancy that goes further than 4.6 Å from the guest wasn't tried, and might open more directions at that barrier.", "migration barrier in all three dimensions (an upper bound), eV": {"r²SCAN": 5.41, "PBEsol": 5.22, "RPBE": 5.01, "optB86b-vdW": 5.08}, "agreement": "r²SCAN, PBEsol, RPBE and optB86b-vdW put the migration barrier from 4.62 to 4.98 eV, a spread of 7% of r²SCAN's value."}, "rates": {"about": "Each is log₁₀ of a rate in s⁻¹, as ν exp(−E/kT) with that functional's energy. ν is 4.4 THz, the frequency in a sine-shaped well of the limiting hop's r²SCAN height, length and mass. That leaves out the entropy and the number of equivalent hops, which can add two or more decades, and an error of 0.1 eV is 0.75 decades at 400 °C.", "one pair's passages over the highest saddle": {"100 °C": {"r²SCAN": -54.6, "PBEsol": -52.9, "RPBE": -49.8, "optB86b-vdW": -51.0}, "400 °C": {"r²SCAN": -24.6, "PBEsol": -23.7, "RPBE": -22.0, "optB86b-vdW": -22.6}, "800 °C": {"r²SCAN": -10.7, "PBEsol": -10.2, "RPBE": -9.1, "optB86b-vdW": -9.5}}}, "the lowest form, in r²SCAN": {"form": "The guest lies off the sites, 1.22 Å from the nearest. Empty sites: Mo (1.2 Å from the guest), Mo (1.2 Å from the guest).", "guest's nearest atoms' distances, Å": {"Si": [2.76, 2.76, 3.38, 3.38, 3.39, 3.39], "Mo": [2.92, 2.92, 2.92, 2.92, 3.47, 3.48]}, "guest's Bader charge, e": 1.05, "guest's Bader volume, Å³": 19.2, "guest's moment, μB": 0.0, "relaxation volume, Å³": 5.5, "atoms around the guest (x y z from it, Å)": "Si 0.00 0.00 -2.76; Si 0.00 0.00 2.76; Mo 0.00 -2.64 -1.26; Mo 0.00 -2.64 1.26; Mo 0.00 2.64 1.26; Mo 0.00 2.64 -1.26; Si -2.38 -2.41 0.00; Si -2.38 2.41 0.00; Si 2.38 -2.41 0.00; Si 2.38 2.41 0.00; Mo -3.47 0.00 0.00; Mo 3.48 0.00 0.00"}, "the highest saddle, in r²SCAN": {"on a hop in which": "an atom of Mo moves 3.29 Å and the guest moves 1.15 Å", "guest's nearest atoms' distances, Å": {"Mo": [2.42, 2.73, 3.03, 3.04, 3.05], "Si": [2.83, 2.87, 2.97, 2.99]}, "guest's Bader charge, e": 0.77, "guest's Bader volume, Å³": 18.2, "guest's moment, μB": 0.0, "relaxation volume, Å³": 11.7, "atoms around the guest (x y z from it, Å)": "Mo 2.05 0.80 1.01; Mo -2.73 0.05 0.01; Si 0.88 -2.69 -0.06; Si 0.84 2.75 -0.10; Si -1.59 0.02 -2.51; Si -1.60 0.03 2.53; Mo 0.85 1.25 -2.63; Mo 0.89 -1.04 2.71; Mo 0.84 -1.22 -2.66; Mo -1.58 -2.45 1.23; Mo -1.57 -2.46 -1.24; Mo -1.59 2.52 -1.25; Mo -1.64 2.54 1.21"}, "path": {"about": "Energies here are r²SCAN's with the quicker settings, over form A, which is the lowest with the final ones. These hops can be repeated without end, and each round advances the guest by 2.44 Å along [0 1 0] on average.", "forms": {"A": {"energy, eV": 0.0, "form": "The guest lies off the sites, 1.22 Å from the nearest. Empty sites: Mo (1.2 Å from the guest), Mo (1.2 Å from the guest)."}, "B": {"energy, eV": 2.53, "form": "The guest is on a site of Mo, 0.32 Å from its centre. Empty site: Mo (2.7 Å from the guest)."}}, "hops": [{"from": "A", "to": "B", "in which": "an atom of Mo moves 3.29 Å and the guest moves 1.15 Å", "top, eV": 4.95}, {"from": "B", "to": "B", "in which": "the guest moves 2.35 Å", "top, eV": 3.45}, {"from": "B", "to": "A", "in which": "an atom of Mo moves 3.29 Å and the guest moves 1.15 Å", "top, eV": 4.95}]}, "run_times": ["r²SCAN relaxation of the perfect supercell, in our DFT code (128 atoms): 153 s on 16 vCPUs (Intel Xeon).", "r²SCAN single points at the full cutoff, on the fine mesh with a search for lower electronic states, and on the coarse mesh, in our DFT code, 6 runs (127 to 128 atoms): 43 to 47 s each on one H100.", "single points in PBEsol, RPBE, optB86b-vdW, in our DFT code, 4 runs (127 to 128 atoms): 12 to 30 s each on one H100.", "relaxations of a reference crystal or molecule in each functional, in our DFT code, 8 runs (1 to 8 atoms): 5 to 47 s each on 8 vCPUs (AMD EPYC).", "a search for forms and paths with the learned potential PET-MAD-S 1.6, which only proposes structures (127 atoms): 1,304 s on 8 vCPUs (AMD EPYC).", "a stretch of the search for the lowest path, which is many r²SCAN relaxations and elastic bands, in our DFT code (127 atoms): 116 s on one H100.", "a search for single sites' forms with the learned potential PET-MAD-S 1.6, which only proposes structures, 2 runs (127 to 128 atoms): 70 to 691 s each on 4 vCPUs (AMD EPYC).", "r²SCAN relaxations of one site, in our DFT code, 2 runs (127 to 128 atoms): 131 to 208 s each on 8 vCPUs (AMD EPYC, AMD EPYC 9755)."]}